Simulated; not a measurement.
{"formula": "CuAgO", "space_group": "Pn-3m", "property": "random alloy", "of": {"alloy": "(Cu1-xAgx)2O", "x": 0.5}, "method": {"name": "r²SCAN on a special quasirandom cell of 120 atoms, at 0 K and without the entropy of mixing; the gap is HSE06's without spin–orbit coupling, self-consistent on one k-point, plus what a dense mesh adds in the end members, and with degenerate band edges averaged", "program": "The DFT code, and icet 4.0 for the arrangement", "known_error": "In our tests on 80 compounds of Cu or Ag, HSE06 missed the measured gap by 0.35 eV on average, and was usually too narrow."}, "notes": ["The distances are means over each shared site's 2 nearest atoms in the structure that is given, and leave out any bond that the cell has formed since.", "The formation energy is relative to fcc Ag, fcc Cu and O₂ molecules.", "Our list of phases has no other structure of this formula, so none was compared.", "r²SCAN binds monovalent Cu in oxides too weakly against divalent Cu and the metal, by about 0.1 eV for each Cu atom in our test against measurement. So it makes Cu₂O unstable against CuO and Cu, though the real one is stable."], "caution": "Some of these results are doubtful; see the notes after them.", "structure": {"origin_choice": 2, "cell": {"a": 4.511}, "sites": [[{"Cu": 0.5, "Ag": 0.5}, "4b", 0, 0, 0], ["O", "2a", 0.25, 0.25, 0.25]], "relaxed_in": "r²SCAN", "starting_structure": "one between the relaxed Cu2O and Ag2O, both begun in the structure of Cu2O, which is a measured one from the Crystallography Open Database"}, "values": {"band_gap_eV": 1.4, "band_gap_with_spin_orbit_eV": null, "gap_type": null, "bowing_at_this_x_eV": null, "end_members_gaps_in_this_structure_eV": {"Cu2O": 2.03, "Ag2O": 1.14}, "mixing_energy_meV_per_atom": -14.9, "interaction_parameter_eV_per_shared_site": -0.089, "formation_energy_eV_per_atom": -0.332, "density_g_per_cm3": 6.84, "volume_Å3_per_atom": 15.18, "volume_above_vegards_law_percent": 0.6, "mean_lengths_of_the_given_structures_bonds_Å": {"Cu–O": 1.82, "Ag–O": 2.11}}, "ground_state": {"method": "r²SCAN", "program": "dft", "energy_above_hull_meV_per_atom": 181}, "notes_on_the_results": {"notes": ["The cell didn't keep the structure that is given, since it was strained by 7%, so its values are those of a distorted form.", "The valence top has only 49% of its weight at Γ, unlike an end member's, so the gap counts as neither direct nor indirect. It may be narrower in a larger cell.", "The gap with spin–orbit coupling has no value, since the valence top's levels lie 0.10 eV apart in this cell, and the coupling moves them differently. Taken as it stands, the coupling's change of −0.09 eV would give 1.31 eV.", "The bowing has no value, since a band edge is unlike the end members'. Taken as they stand, the gaps would give 0.73 eV.", "By a learned potential, Ag2O would distort in this structure and gain 3 meV per atom. Its energy and volume leave that out, while the alloy's cell was free to distort, so the mixing energy may be too low, and the departure from Vegard's law may be the distortion's.", "Among measured and predicted phases the hull is of CuO (C2/c) and Ag, and lies 196 meV per atom below the end members in this structure, from which the mixing energy is taken.", "The structure is the supercell's average, in Cu2O's symmetry, and the atoms lie up to 0.68 Å from its sites. A learned potential took the relaxation's first steps, and DFT finished it."]}, "run_times": {"this_property": ["r²SCAN single point, 10 runs (6 atoms): from 3 s (432 k-points) to 7 s (160 k-points) on 4 vCPUs (AMD EPYC), summing to 45 s.", "r²SCAN relaxation, 2 runs (6 atoms, 256 k-points, 5 steps): 7 s each on 4 vCPUs (AMD EPYC).", "r²SCAN relaxation (120 atoms, 2×2×2 k-mesh, 5 steps): 3.3 min on 16 vCPUs (AMD EPYC).", "r²SCAN single point with band energies, 6 runs (6 atoms): from 4 s (256 k-points, bands at 3 k-points) to 8 s (250 k-points, bands at 78 k-points) on 4 vCPUs (AMD EPYC), summing to 33 s.", "r²SCAN single point with band energies (120 atoms, 1 k-point, bands at 1 k-point): 32 s on 16 vCPUs (AMD EPYC).", "The learned potential PET-MAD, first guess at the structure, which DFT may not use (6 atoms): 11 s on 4 vCPUs (AMD EPYC).", "The learned potential PET-MAD, relaxations of the shaken end members, with the choice of their supercell (120 atoms): 4.0 min on 4 vCPUs (AMD EPYC).", "HSE06 single point with band energies, 4 runs (6 atoms, bands at 1 k-point): from 10 s (20 k-points) to 16 s (256 k-points) on 16 vCPUs (AMD EPYC), summing to 54 s.", "icet and the learned potential PET-MAD, search for a special quasirandom structure, and its relaxation to start DFT from (120 atoms): 4.0 min on 4 vCPUs (AMD EPYC).", "r²SCAN+SOC single point with band energies, 2 runs (6 atoms, 20 k-points, bands at 1 k-point): 8 s each on 4 vCPUs (AMD EPYC).", "r²SCAN+SOC single point with band energies (120 atoms, 1 k-point, bands at 1 k-point): 3.0 min on 16 vCPUs (AMD EPYC).", "HSE06 single point with unfolded bands (120 atoms, 1 k-point, bands at 1 k-point): 28 min on 32 vCPUs (AMD EPYC).", "Together these used 18 vCPU-hours.", "Its runs, timed or not, include those on its pure end members."]}}